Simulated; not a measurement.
{"material": "P6₃/mmc PtSb(10-10) on P6₃/mmc PtSn(10-10)", "family": "joints between two conductors", "design": {"substrate": "PtSn", "film": "PtSb", "fit": 1}, "method": "One abrupt interface between two stoichiometric slabs in vacuum, at 0 K, with the film strained to the substrate. Indices are on the axes of each space group's standard setting. Each crystal was relaxed beforehand in r²SCAN+rVV10 in VASP. The learned potential PET-MAD ranked its faces and endings, and with D3 chose the arrangement, and but for magnetic metals and some other magnets set the film's thinning and inner displacements and each slab's far face, which DFT holds as they are. r²SCAN+rVV10 in our DFT code (PAW, 480 eV, dipole correction) relaxed up to 6 Å on each side of the interface, and the same atoms of each slab alone, for up to three pairs of endings. The values are those of the pair with the highest work of separation less the cost of its two cuts, which is the potential's less what the bare slabs gain in DFT.", "check_against_measurements": {"summary": "The works were compared with published values for 30 pairs. The 6 pairs of solid elements, whose values rest on estimated surface energies, were 0.27 J/m² off (root mean square), but the 24 of a metal on a carbide, nitride or boride, mostly measured as liquid drops and then raised by 28% (the median by which the solid metals' calculated surface energies exceed their liquids' measured surface tensions), were 1.3 J/m² too high on average, and their differences hardly beat predicting none (1.15 against 1.26 J/m²). The work functions of 41 faces, nearly all of elements, were 0.31 eV off, and 0.11 eV too low on average. Works between other compounds, and the distance, are unchecked. About a fifth of the library was added after this comparison: most of its magnets, ordered alloys and semimetals, every crystal of over 24 atoms, and those with Pr, Nd or a noble gas.", "properties": {"work of separation": {"bar": "missed, with an error in a change of 1.18 J/m², against a bar of 0.45 and 1.44 for predicting no change", "least_change_taken_as_resolved": "1.45 J/m²"}, "contact potential": {"bar": "missed, with an error in a change of 0.41 eV, against a bar of 0.30 and 0.82 for predicting no change", "least_change_taken_as_resolved": "0.45 eV"}}}, "warnings": ["Nothing tests how far the two crystals would react in time, or whether this interface could be grown. Other faces, endings or oxygen contents can give very different values."], "substrate": {"formula": "PtSn", "space_group": "P6_3/mmc", "lattice_lengths_A": [4.128, 4.128, 5.466], "face": "(10-10)", "cells_in_the_ending": 1, "outer_planes_before_relaxing": "Sn, Pt₂ at 1.2 Å, Sn at 2.4 Å", "on_the_relaxed_bare_face": "each element's outermost atom lies at a depth of 0.0 Å for Sn and 1.1 Å for Pt", "bare_work_function_eV": 4.53}, "film": {"formula": "PtSb", "space_group": "P6_3/mmc", "lattice_lengths_A": [4.16, 4.16, 5.52], "face": "(10-10)", "cells_in_the_ending": 1, "outer_planes_before_relaxing": "Sb, Pt₂ at 1.2 Å, Sb at 2.4 Å", "on_the_relaxed_bare_face": "each element's outermost atom lies at a depth of 0.0 Å for Sb and 1.2 Å for Pt", "note": "The lattice lengths are the unstrained crystal's, and the bare levels the strained film's.", "bare_work_function_eV": 4.61}, "fit": "1 cell of PtSb(10-10) on 1 of PtSn(10-10), with [1-210] along [1-210], in 22.6 Å² and 32 atoms; the film is strained by −0.8% and −1.0% in the plane and +0.9% along its normal", "values": {"work_of_separation_J_per_m2": 2.17, "shortest_distance_across_A": 2.73, "contact_potential_eV": 0.08}, "standard_errors": {}, "definitions": {"work_of_separation_J_per_m2": "The energy to part the interface into two relaxed slabs, with the film still strained.", "shortest_distance_across_A": "The shortest distance between an atom of the substrate and one of the film.", "contact_potential_eV": "The film's work function less the substrate's, on the bare faces that join."}, "search": ["the learned potential PET-MAD, with D3's dispersion, relaxed 32 placings, and has a work of separation of 2.30 J/m² for this one", "PtSn ends, before relaxing and in one cell of its face, in Sn, Pt₂ at 1.2 Å, Sn at 2.4 Å", "PtSb ends, before relaxing and in one cell of its face, in Sb, Pt₂ at 1.2 Å, Sb at 2.4 Å"], "other_endings": [], "bonding": "shortest distance across 2.73 Å (Sb–Pt, the film's atom first); contacts within 1.17 times their covalent radii and 0.7 Å of both atoms' shortest: Sb–Pt 8.9 per nm² at 2.73 Å, Pt–Sn 8.9 per nm² at 2.77 Å", "structure": {"cell_A": [[4.128, 0.0, 0.0], [0.0, 5.466, 0.0], [0.0, 0.0, 40.32]], "symbols": "Sn Pt Pt Sn Sn Pt Pt Sn Sn Pt Pt Sn Sn Pt Pt Sn Sb Pt Pt Sb Sb Pt Pt Sb Sb Pt Pt Sb Sb Pt Pt Sb", "substrate_atoms": 16, "positions_from_the_learned_potential_A": [[4.13, 1.37, 6.55], [2.06, 5.45, 7.61], [2.06, 2.76, 7.6], [4.13, 4.1, 8.74], [2.07, 1.37, 9.94], [4.13, 5.47, 11.12], [4.13, 2.73, 11.12], [2.06, 4.1, 12.29], [0.0, 1.37, 13.48], [2.06, 5.46, 14.66], [2.06, 2.73, 14.66], [0.0, 4.1, 15.85], [2.06, 1.36, 17.02], [4.12, 5.46, 18.21], [4.12, 2.73, 18.21], [2.06, 4.1, 19.39], [2.06, 4.1, 33.77], [4.12, 5.46, 32.54], [4.12, 2.74, 32.54], [2.06, 1.37, 31.46], [4.12, 4.11, 30.2], [2.06, 0.01, 29.01], [2.06, 2.74, 29.01], [4.12, 1.37, 27.8], [2.06, 4.11, 26.61], [4.12, 0.01, 25.4], [4.12, 2.74, 25.4], [2.06, 1.37, 24.2], [4.12, 4.1, 22.99], [2.06, 5.46, 21.78], [2.06, 2.73, 21.78], [4.12, 1.36, 20.58]], "relaxed_positions_A": [[4.13, 1.37, 6.55], [2.06, 5.45, 7.61], [2.06, 2.76, 7.6], [4.13, 4.1, 8.74], [2.07, 1.37, 9.94], [4.13, 5.47, 11.12], [4.13, 2.73, 11.12], [2.06, 4.1, 12.29], [0.0, 1.37, 13.48], [2.06, 5.47, 14.67], [2.06, 2.73, 14.67], [-0.0, 4.1, 15.85], [2.06, 1.37, 17.03], [4.12, 5.47, 18.22], [4.12, 2.73, 18.22], [2.06, 4.1, 19.4], [2.06, 4.1, 33.83], [4.12, 5.46, 32.6], [4.12, 2.74, 32.6], [2.06, 1.37, 31.52], [4.12, 4.1, 30.26], [2.06, 0.01, 29.07], [2.06, 2.73, 29.07], [4.12, 1.37, 27.86], [2.06, 4.1, 26.67], [4.12, 0.0, 25.43], [4.12, 2.74, 25.43], [2.06, 1.37, 24.23], [4.12, 4.1, 23.01], [2.06, 5.47, 21.81], [2.06, 2.73, 21.81], [4.12, 1.37, 20.59]], "largest_force_eV_per_A": 0.023}, "run_times": ["structure search with the learned potential PET-MAD and D3 (32 atoms): 70 s on 16 vCPUs (Intel Xeon).", "r²SCAN+rVV10 relaxation of a slab in our DFT code, 3 runs (16 to 32 atoms): 28 to 47 s each on 16 vCPUs (AMD EPYC).", "r²SCAN+rVV10 single point of a slab in our DFT code, 3 runs (16 to 32 atoms): 13 to 68 s each on 16 vCPUs (AMD EPYC)."]}